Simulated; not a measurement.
{"formula": "PbBAsO5", "space_group": "P3_1", "property": "piezoelectric response", "method": {"name": "r²SCAN, from the Berry phases and stresses of strained cells, the Born charges and the vibrations at Γ, at 0 K", "program": "dft", "known_error": "In our tests of r²SCAN on three crystals like wurtzite, d₃₃ was 2 to 20% from the measured one, and a soft crystal's coefficients, or those whose electrons' and atoms' parts largely cancel, can be much further off."}, "notes": ["The coefficients are the independent ones of one domain, in Voigt's notation, with x along a and y in the plane of a and b. e is for a held strain, and d for a free crystal. Both change sign in the inverted crystal.", "The values leave out spin–orbit coupling.", "The remaining notes are on the crystal's structure and ground state.", "The gap in r²SCAN is typically 20 to 30% too narrow, by our tests.", "With spin–orbit coupling a gap in r²SCAN is usually too narrow, so it needn't be nearer the real one than the gap without."], "caution": "Some of these results are doubtful; see the notes after them.", "values": {"largest_longitudinal_e_C_per_m2": 0.3, "largest_longitudinal_d_pC_per_N": 1.9, "largest_shear_d_pC_per_N": 4.3, "size_of_hydrostatic_d_pC_per_N": 1.4, "largest_longitudinal_g_mV_m_per_N": 11.9, "largest_thickness_coupling_k2_percent": 0.3, "largest_shear_thickness_coupling_k2_percent": 0.5, "largest_clamped_film_e31f_C_per_m2": 0.29, "largest_harvesting_figure_GPa": 0.52, "e_C_per_m2": {"e11": 0.15, "e14": 0.11, "e15": 0.01, "e22": 0.05, "e31": -0.08, "e33": -0.3}, "d_pC_per_N": {"d11": 1.8, "d14": 3.0, "d15": 0.0, "d22": 0.6, "d31": 0.1, "d33": -1.6}, "elastic_constants_GPa": {"C11": 139, "C12": 54.9, "C13": 61.8, "C33": 200, "C44": 37.6, "C14": -1.2, "C15": 1.4}}, "structure": {"cell": {"a": 7.157, "c": 6.932}, "sites": [["Pb", "3a", 0.0029, 0.3994, 0], ["B", "3a", 0.1064, 0.0932, 0.3545], ["As", "3a", 0.0042, 0.4066, 0.4994], ["O", "3a", 0.0533, 0.0079, 0.548], ["O", "3a", 0.1321, 0.3174, 0.3435], ["O", "3a", 0.1634, 0.5879, 0.6609], ["O", "3a", 0.337, 0.1538, 0.3082], ["O", "3a", 0.5326, 0.3954, 0.6831]], "relaxed_in": "r²SCAN", "starting_structure": "a calculated one from the Materials Project"}, "ground_state": {"method": "r²SCAN", "program": "dft", "energy_above_hull_meV_per_atom": 3, "magnetic_order": "none"}, "notes_on_the_results": {"notes": ["The longitudinal e is largest in size along c, at −0.30 C/m². Of that, −0.13 comes from the electrons with the atoms held, and −0.17 from the atoms' shifts, to which the vibration at 126 cm⁻¹ (71% O and 14% As, by kinetic energy) gives −0.10.", "A plate's most nearly longitudinal thickness vibration has a coupling k² of up to 0.3%, with the plate's normal along c. Along it, the static permittivity with the cell held is 17.1, and the stiffness against stretching is 200 GPa. A shear thickness vibration's k² is up to 0.5%, with the normal along (x, y, z) = (0.08, 0.92, 0.39). Its motion is along (x, y, z) = (0.98, −0.14, 0.16), with an e of 0.18 C/m² in size and a stiffness at zero field of 40.8 GPa. The static permittivity along that normal is 17.8.", "In a film that its substrate holds in the plane, the transverse coefficient e₃₁,f, which is the charge on its faces for a stretch in the plane, is up to 0.29 C/m² in size, with the film's normal along (x, y, z) = (−0.42, 0.89, 0.17). With that normal, e₃₁,f is −0.29 C/m² for a stretch along (x, y, z) = (0.81, 0.29, 0.50), against −0.04 for one across that. Of the −0.29, +0.12 comes from the electrons with the atoms held, and −0.41 from the atoms' shifts, to which the vibration at 72 cm⁻¹ (57% O, 26% Pb and 12% As, by kinetic energy) gives −0.42. The harvesting figure e₃₁,f²/ε is up to 0.52 GPa, with the normal along (x, y, z) = (−0.42, 0.89, 0.17), where the film's relative permittivity is 17.9.", "In size, the largest longitudinal d is 1.9 pC/N, along (x, y, z) = (0.58, 0.81, 0.00). The largest voltage coefficient g of a plate with electrodes on its faces, which is d over the free crystal's permittivity, both along its normal, is 11.9 mV m/N, along (x, y, z) = (0.58, 0.81, 0.00). The largest shear coefficient of any cut is 4.3 pC/N in size, with the field along (x, y, z) = (0.09, 0.93, 0.34), and the shear in a plane that contains the field. The hydrostatic coefficient, which is the polarisation that an equal pressure on all sides gives, is 1.4 pC/N in size. For a field along the polar axis, in whichever sense gives the larger result, the least of the three principal strain coefficients is −0.1 pC/N. That is no further from zero than its error of 0.8 pC/N, so its sign isn't settled."]}, "run_times": {"this_property": ["r²SCAN DFPT Γ-point phonons, permittivity and Born charges with their ground state (24 atoms, 4×4×4 k-mesh, further k-points of its own for the field's response): 2.1 min on 16 vCPUs (Intel Xeon).", "r²SCAN single point with Berry-phase polarisation (24 atoms, 4×4×4 k-mesh): 36 s on 4 vCPUs (Intel Xeon).", "r²SCAN single point with Berry-phase polarisation, 4 runs (24 atoms, 4×4×4 k-mesh): 13 to 20 s each on 16 vCPUs (Intel Xeon), summing to 64 s.", "Together these used 54 vCPU-minutes."]}}